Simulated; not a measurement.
{"formula": "BaSnGeO5", "space_group": "C2/c", "property": "Seebeck coefficient against doping and temperature", "of": {"carriers": "electrons"}, "method": {"name": "Boltzmann equation at a constant relaxation time, on r²SCAN's bands with spin–orbit coupling", "program": "The DFT code and BoltzTraP2 26.3.1", "known_error": "In our only tests with gaps over 1 eV in r²SCAN, on three oxides and TiCoSb, whose gaps reach 2.2 eV, it fell short of all 14 measured coefficients, typically by a third."}, "notes": ["BoltzTraP2 interpolated the bands from 208 k-points that symmetry leaves distinct, and misses further points near the edges by about 1 meV.", "Each mass is that of one parabolic band with as many electrons and the same conductivity or Seebeck coefficient.", "The values without an axis are for grains of all orientations side by side. In so low a symmetry the axes are the conductivity's principal ones, which are found anew at each doping and temperature.", "While one sign of carrier conducts, the coefficient depends on how the relaxation time changes with energy, and not on its length. The second set of values has scattering in proportion to the density of states, which in doped crystals missed measurements by more, nearly always falling short, and sometimes had the wrong sign.", "The highest power factor is sought among the dopings of 10¹⁷ to 10²¹ per cm³ that give the coefficient the carriers' own sign, and leave the Fermi level within 0.5 eV of the gap.", "Doping only moves the Fermi level in the static crystal's bands, which is crude at 10²¹ per cm³. Phonon drag and polarons are left out, and whether the crystal can be so doped or so heated isn't calculated.", "The remaining notes are on the crystal's structure and ground state.", "The gap in r²SCAN is typically 20 to 30% too narrow, by our tests."], "caution": "Some of these results are doubtful; see the notes after them.", "values": {"net_doping_per_cm3": [1e+18, 1e+19, 1e+20, 1e+21], "seebeck_coefficient_microvolt_per_K": {"300 K": [-359, -174, -50, null], "600 K": [-450, -256, -95, null], "900 K": [-504, -308, -133, null]}, "seebeck_coefficient_with_scattering_by_density_of_states_microvolt_per_K": {"300 K": [-310, -133, -29, null], "600 K": [-400, -209, -61, null], "900 K": [-452, -257, -90, null]}, "seebeck_coefficient_by_axis_microvolt_per_K": {"best conducting": {"300 K": [-359, -173, -50, null], "600 K": [-450, -256, -96, null], "900 K": [-504, -309, -133, null]}, "second": {"300 K": [-359, -174, -50, null], "600 K": [-450, -256, -95, null], "900 K": [-503, -308, -132, null]}, "third": {"300 K": [-359, -174, -50, null], "600 K": [-449, -256, -95, null], "900 K": [-503, -307, -132, null]}}, "conductivity_over_relaxation_time_1e18_per_ohm_m_s": {"300 K": [0.078, 0.78, 7.2, null], "600 K": [0.076, 0.75, 7.1, null], "900 K": [0.073, 0.73, 6.9, null]}, "conductivity_over_relaxation_time_by_axis_1e18_per_ohm_m_s": {"best conducting": {"300 K": [0.082, 0.81, 7.5, null], "600 K": [0.079, 0.78, 7.4, null], "900 K": [0.076, 0.76, 7.2, null]}, "second": {"300 K": [0.081, 0.8, 7.5, null], "600 K": [0.079, 0.78, 7.3, null], "900 K": [0.076, 0.75, 7.2, null]}, "third": {"300 K": [0.073, 0.72, 6.6, null], "600 K": [0.07, 0.69, 6.5, null], "900 K": [0.068, 0.67, 6.4, null]}}, "fermi_level_above_the_conduction_band_bottom_eV": {"300 K": [-0.04, 0.03, 0.21, null], "600 K": [-0.14, -0.01, 0.2, null], "900 K": [-0.26, -0.07, 0.18, null]}, "conductivity_mass_in_electron_masses": {"300 K": [0.36, 0.36, 0.39, null], "600 K": [0.37, 0.37, 0.4, null], "900 K": [0.39, 0.39, 0.41, null]}, "seebeck_mass_in_electron_masses": {"300 K": [0.35, 0.35, 0.36, null], "600 K": [0.36, 0.36, 0.37, null], "900 K": [0.36, 0.36, 0.37, null]}, "highest_power_factor_over_relaxation_time_1e10_W_per_m_K2_s": {"300 K": 2.4, "600 K": 6.8, "900 K": 12}, "doping_at_that_power_factor_per_cm3": {"300 K": 2e+19, "600 K": 5e+19, "900 K": 1e+20}, "seebeck_coefficient_at_that_power_factor_microvolt_per_K": {"300 K": -131, "600 K": -136, "900 K": -135}, "gap_of_these_bands_eV": 3.01}, "structure": {"cell": {"a": 7.101, "b": 9.57, "c": 7.412, "beta": 113.46}, "sites": [["Ba", "4e", 0, 0.3382, 0.25], ["Sn", "4a", 0, 0, 0], ["Ge", "4e", 0, 0.6918, 0.25], ["O", "4e", 0, 0.0688, 0.25], ["O", "8f", 0.096, 0.2026, 0.6099], ["O", "8f", 0.1896, 0.4205, 0.9142]], "relaxed_in": "r²SCAN", "starting_structure": "a calculated one from the Alexandria database"}, "ground_state": {"method": "r²SCAN", "program": "dft", "energy_above_hull_meV_per_atom": 19, "magnetic_order": "none"}, "notes_on_the_results": {"notes": ["The bands have a gap of 3.01 eV, against a gap of 3.01 eV without spin–orbit coupling.", "Within 0.3 eV of their bottom, the conduction bands have minima at Γ (one valley).", "A null Seebeck coefficient at one doping is where the Fermi level would lie over 0.5 eV beyond the gap, which wasn't calculated."]}, "run_times": {"this_property": ["r²SCAN+SOC single point with band energies, 3 runs (16 atoms, 45 k-points): from 31 s (bands at 40 k-points) to 64 s (bands at 153 k-points) on 16 vCPUs (Intel Xeon), summing to 2.2 min.", "BoltzTraP2, band interpolation and Boltzmann transport (16 atoms, 14 bands, 208 irreducible k-points): 8 s on 4 vCPUs (AMD EPYC).", "BoltzTraP2, band interpolation and search for valleys (16 atoms, 14 bands, 208 irreducible k-points): 4 s on 4 vCPUs (AMD EPYC).", "Together these used 36 vCPU-minutes."]}}